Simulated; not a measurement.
{"series": "Interstitial Ni at the dislocations of 4H-SiC", "what_changes": "the dislocation", "about": "These values are gathered from the members' own records, and the series may have further members that aren't given here. A pair of members is compared in the methods that have both. The methods disagree on it if two put it in opposite orders, each by more than any stated margin, and it's otherwise too close to tell if one is within that margin. Signs are counted likewise. A percentage is null where the mean size is within the margin. Agreement between methods doesn't show that they're right.", "quantities": [{"quantity": "the binding energy at the best place found, with the Fermi level at mid-gap unless a note says otherwise, in eV (positive for attraction)", "methods_and_checks": ["Plane-wave PAW DFT, on periodic arrays of dislocations 1 to 4 nm apart. r²SCAN relaxed the structures, and the other methods are single points. This kind of calculation missed its small check against measurements. In Si, r²SCAN binds neutral O 44% and neutral B 90% more strongly than measured, and neutral Au 53% more weakly, though measurements average over sites. A weaker check of sites, mostly against images of nitride alloys, passed with 9 of 10: in eight cases in GaN, AlN and diamond (four from one experiment) r²SCAN puts the solute on the observed side of the core, as its size alone would, and in GaN it picks the dislocation that gathers more Al, but not the one that gathers more Mg. Binding energies in other hosts, and the charge levels, are unchecked."], "members": [{"member": "basal 30° Shockley partial (C core)", "note": "Its record lists doubts.", "r²SCAN": 1.9, "HSE06": 1.71, "dielectric-dependent r²SCAN hybrid": 1.91}, {"member": "basal 30° Shockley partial (Si core)", "note": "Its charge is +1 at the core and 0 in the perfect crystal.", "r²SCAN": 0.83, "HSE06": 1.36, "dielectric-dependent r²SCAN hybrid": 1.22}, {"member": "basal 90° Shockley partial (C core; double period)", "r²SCAN": 2.61, "HSE06": 2.34, "dielectric-dependent r²SCAN hybrid": 2.55}, {"member": "basal 90° Shockley partial (C core; single period)", "note": "Its record lists doubts.", "r²SCAN": 2.27, "HSE06": 2.0, "dielectric-dependent r²SCAN hybrid": 2.22}, {"member": "basal 90° Shockley partial (Si core; double period)", "r²SCAN": 1.47, "HSE06": 1.45, "dielectric-dependent r²SCAN hybrid": 1.47}, {"member": "basal 90° Shockley partial (Si core; single period)", "note": "Its record lists doubts.", "r²SCAN": 1.73, "HSE06": 1.62, "dielectric-dependent r²SCAN hybrid": 1.7}, {"member": "Frank partial of vacancy type (C core)", "note": "Its record lists doubts.", "r²SCAN": 3.91, "HSE06": 3.68, "dielectric-dependent r²SCAN hybrid": 3.74}, {"member": "Frank partial of vacancy type (Si core)", "note": "Its charge is +1 at the core and 0 in the perfect crystal. Its record lists doubts.", "r²SCAN": 2.4, "HSE06": 2.41, "dielectric-dependent r²SCAN hybrid": 2.41}, {"member": "threading edge (a-type) dislocation", "note": "In r²SCAN the clean cell would itself take up charge at that Fermi level, so the neutral line isn't the true reference there. Its record lists other doubts.", "r²SCAN": 6.63, "HSE06": 6.37, "dielectric-dependent r²SCAN hybrid": 6.57}], "agreement": {"margin": 0.03, "all methods": {"on_each_member's_sign": {"agree": 9, "disagree": 0}, "on_each_pair's_order": {"agree": 35, "disagree": 1}}, "HSE06 against r²SCAN": {"on_each_member's_sign": {"agree": 9, "disagree": 0}, "on_each_pair's_order": {"agree": 35, "disagree": 1}, "mean_difference": -0.09, "mean_absolute_difference_as_percent_of_the_mean_size": 8.0, "mean_absolute_difference_in_changes_between_members_as_percent_of_their_mean_size": 14.2}, "dielectric-dependent r²SCAN hybrid against r²SCAN": {"on_each_member's_sign": {"agree": 9, "disagree": 0}, "on_each_pair's_order": {"agree": 36, "disagree": 0}, "mean_difference": 0.00444, "mean_absolute_difference_as_percent_of_the_mean_size": 3.3, "mean_absolute_difference_in_changes_between_members_as_percent_of_their_mean_size": 8.1}}}]}